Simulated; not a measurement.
{"formula": "GeSb2Se4", "space_group": "R-3m", "property": "point defect", "of": {"defect": "Se vacancy", "site": ["Se", "6c", 0, 0, 0.1302]}, "method": {"name": "DD-RSH-CAM supercell at one k-point, with the atoms held where r²SCAN+rVV10 left them after a search in PBEsol, and corrected for its size", "program": "VASP 6.6.1, with our DFT code for the band gap and the permittivities, and pydefect 0.10.1 for the correction", "known_error": "Seven anion vacancies' levels were 0.2 eV from measured ones on average."}, "notes": ["Those differ slightly, which adds to the error of any difference between the runs, and can by itself fail a check.", "A shallow level's depth isn't the hybrid's own, since the model takes its mass and permittivity from the study in r²SCAN."], "caution": "Some of these results are doubtful; see the notes after them.", "structure": {"cell": {"a": 4.009, "c": 38.682}, "sites": [["Ge", "3a", 0, 0, 0], ["Sb", "6c", 0, 0, 0.4236], ["Se", "6c", 0, 0, 0.1302], ["Se", "6c", 0, 0, 0.2923]], "relaxed_in": "r²SCAN+rVV10", "starting_structure": "a calculated one from the Open Quantum Materials Database"}, "values": {"host_band_gap_eV": 0.31, "stable_charges": [2, 1, 0], "further_charges_may_be_stable": true, "transition_levels": [{"charges": "+2/+1", "above_valence_band_eV": 0.31, "below_conduction_band_eV": 0.0, "kind": "shallow donor"}, {"charges": "+1/0", "above_valence_band_eV": 0.31, "below_conduction_band_eV": 0.0, "kind": "shallow donor"}]}, "ground_state": {"method": "r²SCAN+rVV10", "program": "our DFT code", "energy_above_hull_meV_per_atom": 30, "magnetic_order": "none"}, "notes_on_the_results": {"notes": ["Charges from +2 to 0 were calculated, in a supercell of 49 atoms whose images lie 10.6 Å apart. There, at one mean-value k-point, away from Γ, VASP relaxed eight defect structures with PBEsol, and then, with r²SCAN+rVV10, the best at each charge that the defect held. A relaxation stops, often at its first step in the second functional, once it is predicted to gain under 4 meV more in the first or 8 meV in the second, and that gain is counted. One that runs out of steps may have up to 50 meV left. The size correction (after Kumagai and Oba) uses a static permittivity taken as 23 to over 200 by axis. In our DFT code's perturbation theory with r²SCAN a polar vibration is imaginary, at 23i cm⁻¹, perhaps only for want of k-points, and that vibration is taken as real and very soft. That functional gives this crystal a direct gap of only 0.29 eV, so the permittivity is a rough one, from a coarse k-mesh that avoids the points of high symmetry. Of two sites it is on the one that is lowest at a charge of +2, by 0.19 eV in PBEsol. Its other charges were started only there, and on another site its levels may differ.", "VASP then ran DD-RSH-CAM on three of the defect's structures and on the perfect cell, with the atoms held. Those are the states that were stable in r²SCAN or might become so, and the hybrid hasn't tested any other charge. The valence-band top is the perfect cell's highest level, moved by r²SCAN's step from its k-point to the true top, and the gap of 0.3 eV is DD-RSH-CAM's by our DFT code. These values leave out spin–orbit coupling, which narrows the ground state's gap by 0.08 eV. DD-RSH-CAM's share of exact exchange falls from 100% at short range to 4% at long range, which is the inverse of the crystal's electronic permittivity, and is half way between at 0.4 Å.", "As the Fermi level rises through the gap, the defect's charge goes from +2 to +1, then 0. (+2/+1) is shallow: no deeper state of its electron was found, and a hydrogen-like model with a calculated band mass of 0.19 free-electron masses binds it by under 0.01 eV. (+1/0) is shallow: no deeper state of its electron was found, and a hydrogen-like model with a calculated band mass of 0.19 free-electron masses binds it by under 0.01 eV. No negative state was found to be stable in the gap.", "Counting from the valence-band top, the study from r²SCAN+rVV10's energies, in HSE06's gap of 0.4 eV, has (+2/0) at 0.25 eV. That puts (+2/0) 0.16 eV below HSE06's conduction-band bottom.", "At a charge of +2, its 3 nearest Sb (at first 2.78 Å away) move about 0.05 Å outwards.", "No run was made at a negative charge, since the search stops where PBEsol shows no level of the defect's own for more electrons, so such a state isn't ruled out.", "The remaining notes are on the crystal's structure and ground state.", "In r²SCAN+rVV10, a gap as narrow as this crystal's is often half the real one, or less."]}, "run_times": {"this_property": ["Our DFT code, r²SCAN DFPT permittivity and Born charges with their ground state (7 atoms, 256 k-points, 3,136-point k-mesh for the density and further k-points of its own for the field's response): 76 s on 16 vCPUs (AMD EPYC).", "Our DFT code, RPA@r²SCAN dielectric matrix at one q-point with its ground state (7 atoms, 4 k-points, 749 empty bands, 150 eV screening cutoff): 7 s on 16 vCPUs (Intel Xeon).", "Our DFT code, DD-RSH-CAM single point (7 atoms, 100 k-points): 25 min on 16 vCPUs (Intel Xeon).", "Our DFT code, DD-RSH-CAM's screened stand-in single point with band energies, 3 runs (7 atoms, 100 k-points): from 33 min (bands at 3 k-points) to 42 min (bands at 5 k-points) on 16 vCPUs (Intel Xeon), summing to 1.8 h.", "Our DFT code, r²SCAN single point, 2 runs (7 atoms): 5 s (64 k-points) and 7 s (256 k-points) on 4 vCPUs (AMD EPYC).", "Our DFT code, r²SCAN single point with band energies, 3 runs (7 atoms, 128 k-points): from 5 s (bands at 3 k-points) to 12 s (bands at 89 k-points) on 4 vCPUs, summing to 23 s.", "Our DFT code, HSE06 single point with band energies, 2 runs (7 atoms, 100 k-points): 28 min (bands at 3 k-points) and 29 min (bands at 5 k-points) on 16 vCPUs (AMD EPYC).", "Our DFT code, r²SCAN single point with band energies (7 atoms, 98 k-points, bands at 4 k-points): 7 s on 4 vCPUs (AMD EPYC).", "Our DFT code, r²SCAN DFPT permittivity and Born charges with their ground state (7 atoms, 64 k-points): 9.3 min on 4 vCPUs (AMD EPYC).", "Our DFT code, r²SCAN DFPT Γ-point phonons with their ground state (7 atoms, 64 k-points): 5.1 min on 16 vCPUs (AMD EPYC).", "pydefect, finite-size charge corrections, 9 runs: 2 to 3 s each on 4 vCPUs, summing to 23 s.", "Its runs, timed or not, include those on the perfect crystal, and the semilocal search for the defect's structures."]}}